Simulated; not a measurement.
{"formula": "La2Ni3PdSb4", "space_group": "P-4m2", "property": "Mössbauer parameters", "of": {"nucleus": "121Sb"}, "method": {"name": "r²SCAN", "program": "dft", "known_error": "In our tests its isomer shifts missed 16 measured ones by 0.5 mm/s on average, and its quadrupole couplings missed 83 measured ones of various elements, three of them Sb's, by 10% in the median."}, "notes": ["The parameters are for atoms at rest. Velocities are for the γ ray of 37.13 keV. The coupling is eQVzz, for the ground level's tabulated quadrupole moment Q of −543 mb (Stone, IAEA, INDC(NDS)-0833, 2021). A site's number counts its element's sites in the structure's order.", "The isomer shift is against InSb, from the density at the nucleus by a straight line that is fitted to the measured shifts of 16 sites. In our tests that line put InSb itself at +0.47 mm/s, and not at zero. How well it ranks similar crystals hasn't been tested.", "Spin–orbit coupling is left out, which can move the gradients at and beside Sb. In our tests it moved some heavy elements' by next to nothing, and Bi's in Bi₂Se₃ by over half."], "caution": "Some of these results are doubtful; see the notes after them.", "values": {"sites": {"Sb1": {"isomer_shift_mm_per_s": 0.3, "quadrupole_coupling_mm_per_s": 8.02, "Vzz_1e21_V_per_m2": -18.3, "asymmetry": 0, "Vzz_axis": "along c"}, "Sb2": {"isomer_shift_mm_per_s": 0.31, "quadrupole_coupling_mm_per_s": 8.2, "Vzz_1e21_V_per_m2": -18.7, "asymmetry": 0, "Vzz_axis": "along c"}, "Sb3": {"isomer_shift_mm_per_s": 1.98, "quadrupole_coupling_mm_per_s": -0.4, "Vzz_1e21_V_per_m2": 0.9, "asymmetry": 0.68, "Vzz_axis": "along c (towards a neighbouring Ni)"}}, "mean_isomer_shift_mm_per_s": 1.14}, "structure": {"cell": {"a": 4.561, "c": 10.041}, "sites": [["La", "2g", 0, 0.5, 0.2446], ["Ni", "1a", 0, 0, 0], ["Ni", "2g", 0, 0.5, 0.6152], ["Pd", "1b", 0.5, 0.5, 0], ["Sb", "1c", 0.5, 0.5, 0.5], ["Sb", "1d", 0, 0, 0.5], ["Sb", "2g", 0, 0.5, 0.8661]], "relaxed_in": "r²SCAN", "starting_structure": "a calculated one from the Alexandria database"}, "ground_state": {"method": "r²SCAN", "program": "dft", "energy_above_hull_meV_per_atom": 11, "magnetic_order": "none"}, "notes_on_the_results": {"notes": ["At Sb3, a coarser mesh of k-points changes the quadrupole coupling by 0.04 mm/s.", "By Löwdin's projections, Sb1's valence shell holds 1.63 s and 3.53 p electrons, of which the p orbital along the axis of Vzz holds 1.31 electrons, and the two across it 1.11 each on average; Sb2's valence shell holds 1.63 s and 3.53 p electrons, of which the p orbital along the axis of Vzz holds 1.31 electrons, and the two across it 1.11 each on average; Sb3's valence shell holds 1.54 s and 3.72 p electrons, of which the p orbital along the axis of Vzz holds 1.23 electrons, and the two across it 1.24 each on average. These counts move charge from anions to cations, so they compare only between sites with like neighbours, and to about 0.03 electron. In our tests such counts followed large changes of a gradient, but not always those of about 10%. In a few test crystals an s electron was worth about −19 mm/s of shift, and a p electron +1."]}, "run_times": {"this_property": ["r²SCAN single point with electric field gradients, 2 runs (10 atoms): 29 s (968 k-points) and 40 s (1,960 k-points) on 16 vCPUs (AMD EPYC).", "r²SCAN single point (10 atoms, 432 k-points): 62 s on 4 vCPUs (AMD EPYC).", "Together these used 23 vCPU-minutes."]}}